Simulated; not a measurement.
{"formula": "Zr2Au3Al4", "space_group": "Cmce", "property": "optical response and colour of a metal", "method": {"name": "r²SCAN", "program": "dft", "known_error": "In our tests on 21 metals, its reflectance near 633 nm missed the measured one by 4 percentage points in the median, but by 19 to 28 in copper, TiN and AuAl₂, and in an earlier test by 38 in VN."}, "notes": ["The spectrum is that of independent particles, without local fields or spin–orbit coupling. The free electrons' damping isn't calculated, but taken as 0.1 eV. The transitions between bands are smeared by 0.1 eV, and their lifetimes, which would smooth peaks and dips, are left out.", "A reflectance is a flat surface's at normal incidence, and the colour is that of its mirror reflection in daylight. They and ε are means over polarisations. The film is free-standing and has that mean ε, and the sunlight is AM1.5G. The sphere is far smaller than the wavelength, and a value for a range is a mean over photon energy.", "r²SCAN puts the filled d bands of Au too high, so any transitions from them begin too low, in a true metal by some tenths of an eV.", "The lowest plasmon is taken as the first energy at which ε₁ rises through zero with an ε₂ under 2, or under 5 if that zero is sharp. The strongest peak of energy loss can lie far higher. Over 8 eV ε₁ often grazes zero, so the plasmon can be many eV wide, and another zero could have counted. Its energy hasn't been tested against measurement."], "values": {"unscreened_plasma_energy_of_free_electrons_eV": 3.28, "least_unscreened_plasma_energy_over_polarisations_eV": 2.13, "polarisation_of_plasmon_and_onset": "along c", "lowest_plasmon_eV": 15.25, "interband_onset_eV": null, "reflectance_percent": {"450 nm": 48, "550 nm": 49, "633 nm": 49, "650 nm": 50}, "permittivity_at_633_nm": {"ε1": 2.0, "ε2": 17}, "interband_ε2": {"0.5 eV": 58, "0.75 eV": 43, "1 eV": 35, "1.25 eV": 27, "1.5 eV": 27, "2 eV": 17, "3 eV": 16, "5 eV": 10}, "colour_CIELAB": {"L*": 75, "a*": 0, "b*": 1, "C*": 1}, "sunlight_absorbed_by_an_opaque_piece_percent": 45, "daylight_through_a_10_nm_film_percent": 26, "width_of_hyperbolic_range_eV": 0.0, "absorption_of_a_small_sphere_in_water_um2_per_um3": {"400 to 700 nm": 14, "700 to 1350 nm": 5.3}, "mean_interband_ε2_from_800_to_2500_nm": 37}, "structure": {"cell": {"a": 5.63, "b": 15.092, "c": 7.451}, "sites": [["Zr", "8f", 0, 0.0941, 0.3962], ["Au", "4a", 0, 0, 0], ["Au", "8e", 0.25, 0.2608, 0.25], ["Al", "8e", 0.25, 0.4325, 0.25], ["Al", "8f", 0, 0.1729, 0.0183]], "relaxed_in": "r²SCAN", "starting_structure": "a calculated one from the Alexandria database"}, "ground_state": {"method": "r²SCAN", "program": "dft", "energy_above_hull_meV_per_atom": 5, "magnetic_order": "none"}, "notes_on_the_results": {"notes": ["The free electrons' plasma energy is 3.28 eV (3.6 along a, 2.1 along b and 3.9 along c). The plasmon is given for light polarised along c, where the crystal conducts best. That polarisation's ε₁ first rises through zero at 1.82 eV, but with an ε₂ of 17 that is too damped to count as a plasmon. The lowest zero that is sharp, or has little loss, is the plasmon at 15.25 eV.", "For light polarised along c, the ε₂ of the transitions between bands is already over 1 at 0.3 eV, the lowest energy that is looked at, so no onset is given. A clear window, in which it stays under 1 just above the plasmon, is looked for only where the plasmon lies under 5 eV.", "At 633 nm, depending on the polarisation, it reflects 48% along a, 52% along b and 48% along c, a contrast of 4 points.", "The absorption of a small sphere of it in water has no strong, clear peak between 0.5 and 5 eV, but rises to 50 μm² per μm³ by 5 eV. The sphere's plasmon needs ε₁ near −3.5 and a small ε₂.", "From 0.3 eV, the lowest energy that is looked at, to 1.49 eV, ε₁ is negative for one polarisation and positive for another, and that is the widest of several such stretches. But to count as hyperbolic it has to be larger in size than ε₂ in both, and no such range is 0.05 eV wide. Within that stretch it comes nearest at 0.45 eV, where ε is −29 + 74i along a, 30 + 57i along b and −48 + 84i along c."]}, "run_times": {"this_property": ["r²SCAN single point with independent-particle optics (18 atoms, 192 k-points, 96-point k-mesh for the optics, 209 bands, k·p interpolation between the k-points): 45 s on 16 vCPUs (AMD EPYC)."]}}